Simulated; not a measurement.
{"formula": "TiV2Fe3", "space_group": "P4/mmm", "property": "electric field gradients and quadrupole couplings", "method": {"name": "r²SCAN", "program": "dft", "known_error": "In our tests on 74 crystals, none a known magnet or with a U, 83 quadrupole couplings lay typically 10% from the measured ones, but small ones can be far off, and in four salts with nearly degenerate d orbitals Fe's Mössbauer splittings were mostly 1.6 to 3 times too large."}, "notes": ["The gradients are for atoms at rest. Vzz is the tensor's principal value of largest size. A coupling is the size of eQVzz/h, for the isotope's tabulated quadrupole moment Q (Stone, IAEA, INDC(NDS)-0833, 2021). A site's number counts its element's sites in the structure's order.", "The gradients are those of the magnetic state, whose order, uneven filling of the orbitals or slight distortion can give a site a gradient or an asymmetry that the structure's symmetry forbids. Where it makes a site's atoms differ, the largest is given. An NQR line leaves out the hyperfine field of that order, which would split it.", "The remaining notes are on the crystal's structure and ground state.", "r²SCAN puts the magnetic metals Cr, Fe and Co too low in energy beside many of their compounds, so one that has been made can seem unstable, most of all where that element is among its competing phases.", "r²SCAN can give a metal moments that are too large, or that the real one lacks, and can choose the wrong order."], "caution": "Some of these results are doubtful; see the notes after them.", "values": {"sites": {"Ti": {"Vzz_1e21_V_per_m2": -0.12, "asymmetry": 0.0, "isotope": "49Ti", "quadrupole_coupling_size_MHz": 0.736, "highest_NQR_line_MHz": 0.158}, "V": {"Vzz_1e21_V_per_m2": -0.1, "asymmetry": 0.0, "Vzz_axis": "along c", "isotope": "51V", "quadrupole_coupling_size_MHz": 0.126, "highest_NQR_line_MHz": 0.027}, "Fe1": {"Vzz_1e21_V_per_m2": -0.27, "asymmetry": 0.0}, "Fe2": {"Vzz_1e21_V_per_m2": -0.1, "asymmetry": 0.0}}}, "structure": {"cell": {"a": 2.956, "c": 8.93}, "sites": [["Ti", "1a", 0, 0, 0], ["V", "2g", 0, 0, 0.3347], ["Fe", "1d", 0.5, 0.5, 0.5], ["Fe", "2h", 0.5, 0.5, 0.1765]], "relaxed_in": "r²SCAN", "starting_structure": "a calculated one from the Alexandria database"}, "ground_state": {"method": "r²SCAN", "program": "dft", "energy_above_hull_meV_per_atom": 38, "magnetic_order": "ferrimagnetic"}, "notes_on_the_results": {"notes": ["By Löwdin's projections, V's d orbitals hold 3.94 electrons, and dxy + dx²−y² − (dxz + dyz)/2 − dz² is 0.00, with z along the axis of Vzz. These counts move charge from anions to cations, so they compare only between sites with like neighbours, and to about 0.03 electron. A positive imbalance makes Vzz more positive, but uneven p orbitals, which aren't counted, often outweigh it.", "At Ti, Fe1 and Fe2, a coarser mesh of k-points may change the gradient by up to a quarter, or by 0.04 × 10²¹ V/m² where it is small."]}, "run_times": {"this_property": ["r²SCAN single point with electric field gradients, 2 runs (6 atoms, spin-polarised): 33 s (2,250 k-points) and 53 s (5,120 k-points) on 16 vCPUs (AMD EPYC).", "r²SCAN single point (6 atoms, 1,152 k-points, spin-polarised): 70 s on 4 vCPUs (AMD EPYC).", "Together these used 28 vCPU-minutes."]}}